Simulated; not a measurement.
{"formula": "BaSrHgSn", "space_group": "F-43m", "property": "spin–orbit splittings at the band edges", "method": {"name": "r²SCAN with spin–orbit coupling", "program": "dft", "known_error": "In our tests on 11 semiconductors with no atom heavier than tellurium, r²SCAN's split-off energies were typically 5% under the measured ones (in Carrier and Wei, arXiv:cond-mat/0403409), while its gaps are usually too narrow, and its spin splittings have had only one test against measurement (Sakano et al., arXiv:1205.3005)."}, "notes": ["The bands, and so the gap, were made self-consistent with spin–orbit coupling, with no atom moved.", "Coordinates of k are in the reciprocal axes of the conventional cell.", "The remaining notes are on the crystal's structure and ground state.", "The ground state's two gaps alone don't show whether spin–orbit coupling has inverted the bands.", "With spin–orbit coupling a gap in r²SCAN is usually too narrow, unless the bands are inverted, so it needn't be nearer the real one than the gap without."], "caution": "Some of these results are doubtful; see the notes after them.", "structure": {"cell": {"a": 8.257}, "sites": [["Ba", "4a", 0, 0, 0], ["Sr", "4b", 0.5, 0.5, 0.5], ["Hg", "4c", 0.25, 0.25, 0.25], ["Sn", "4d", 0.75, 0.75, 0.75]], "relaxed_in": "r²SCAN", "starting_structure": "a calculated one from the Alexandria database"}, "values": {"r²SCAN_gap_without_the_coupling_eV": 0.32, "r²SCAN_gap_with_the_coupling_eV": 0.16, "valence_top_at": "near k = (0.37, 0.37, 0.34)", "conduction_bottom_at": "near k = (0.52, 0.51, 0.47)", "valence_spin_splitting_meV": 29, "conduction_spin_splitting_meV": 120, "conduction_spin_splitting_coefficient_α_eV_Å": 3.0}, "ground_state": {"method": "r²SCAN", "program": "dft", "energy_above_hull_meV_per_atom": 6, "magnetic_order": "none"}, "notes_on_the_results": {"notes": ["In so narrow a gap the coupling may have inverted the bands, which this calculation doesn't check.", "Without the coupling, neither edge is a threefold level that lies clear of the other bands, so no split-off energy is given.", "Spins at the valence edge: the band's two branches lie 29 meV apart. The edge lies 0.186 Å⁻¹ from L, where time reversal makes them meet, and 54 meV higher than the band there. That is more than the splitting, so the edge has been moved by something else, and no linear coefficient describes it. Close to L the band's branches part by 2αk, with α of 2.18 eV Å across [1 1 1] and next to nothing along it, which doesn't count as the edge's.", "Spins at the conduction edge: the band's two branches lie 117 meV apart. The edge lies 0.023 Å⁻¹ from L, where time reversal makes them meet, and 42 meV lower than the band there. Near L they part by 2αk, with a linear coefficient α of 2.97 eV Å across [1 1 1] and next to nothing along it. The spins circle round the point at right angles to k, in Rashba's pattern. Their component along any one axis makes up at most 50% of their squared length, with each direction of k weighted by its splitting squared. The points that are equivalent to it, or nearly, have other axes, and over them all the share is 33%. Rashba's pattern makes up 100% of the spins' squared length, with the same weights.", "The remaining notes are on the crystal's structure and ground state.", "In r²SCAN, a gap as narrow as this crystal's is often half the real one, or less."]}, "run_times": {"this_property": ["r²SCAN+SOC single point with band energies (4 atoms, 5×5×5 k-mesh, with a search for the band edges over many further k-points): 13 s on 16 vCPUs (Intel Xeon)."]}}